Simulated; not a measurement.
{"formula": "NiF3", "space_group": "C2", "property": "magnetic ground state among collinear orders", "method": {"name": "r²SCAN+U (U = 2.4 eV on Ni)", "program": "dft", "known_error": "On oxides and halides with a U in our tests, it told rightly whether a magnet has a net moment or is an antiferromagnet in 158 of 184, missed measured ordered moments by 0.3 μB on average, and gave an order to 10 of 11 that really have none. Its competing phases and elements may have used any of our builds. Put on one zero, their energies agreed within 0.13 meV per atom in nine of ten, but about one magnetic run in fifty ended in another state."}, "notes": ["The moments are spins alone, and a site's is that within a sphere whose radius is about 0.4 of its atom's shortest bond.", "A label such as Ni1 counts that element's sites, in the structure's order.", "In our tests on five chlorides and bromides, the gap in r²SCAN with a U was up to 1.5 eV too narrow. We have tested no fluoride, whose gap may be several eV too narrow.", "With a U, an order of the d orbitals can distort a crystal far more than it really does."], "caution": "Some of these results are doubtful; see the notes after them.", "structure": {"cell": {"a": 8.182, "b": 4.883, "c": 6.74, "beta": 91.91}, "sites": [["Ni", "2a", 0, 0, 0], ["Ni", "4c", 0.163, 0.4871, 0.3398], ["F", "2b", 0, 0.614, 0.5], ["F", "4c", 0.0116, 0.313, 0.1827], ["F", "4c", 0.1312, 0.8163, 0.1802], ["F", "4c", 0.1816, 0.8819, 0.8275], ["F", "4c", 0.1863, 0.1543, 0.5034]], "relaxed_in": "r²SCAN+U (U = 2.4 eV on Ni)", "starting_structure": "a calculated one from the Open Quantum Materials Database"}, "values": {"magnetic_order": "ferrimagnetic", "kind_of_order_is_decided_in_this_method": true, "net_moment_μB_per_formula_unit": 0.33, "magnetisation_T": 0.087, "site_moments_μB": {"Ni1": 2.11, "Ni2": -0.94, "F1": 0.05, "F4": 0.1, "F3": 0.13, "F2": 0.11}, "list_of_orders": [{"order": "the ground state's order (spins opposed in none of the Ni–Ni pairs at 3.51 Å and all at 3.60 Å)", "energy_meV_per_magnetic_atom": -0.9}, {"order": "parallel spins", "energy_meV_per_magnetic_atom": 0}, {"order": "spins opposed in 1/3 of the Ni–Ni pairs at 3.51 Å and 2/3 at 3.60 Å", "energy_meV_per_magnetic_atom": 27}, {"order": "spins opposed in 2/3 of the Ni–Ni pairs at 3.51 Å and 1/3 at 3.60 Å", "energy_meV_per_magnetic_atom": 58}]}, "ground_state": {"method": "r²SCAN+U", "program": "dft", "energy_above_hull_meV_per_atom": 76}, "notes_on_the_results": {"notes": ["By their coarse meshes of k-points, the list's energies can be several meV off.", "The crystal's relaxation began in space group P321 with 12 atoms in the primitive cell, and didn't keep that symmetry.", "The crystal lies 76 meV per atom above another structure of this formula, one from the Materials Project in space group R-3.", "Spins are parallel out to 3.49 Å, and opposed in all of the Ni1–Ni2 pairs at 3.53 Å and in all at 3.62 Å. The pairs that F bridges at over 140° are Ni–F–Ni at 3.49 Å (141°), all parallel; and Ni–F–Ni at 3.62 Å (147°) and 3.64 Å (147°), all opposed.", "This is the lowest state found from 20 collinear starts. The list's distances and energies, per Ni, are from rougher runs with fewer k-points, on one structure from earlier in the search, far from the final one. With the two compared states relaxed and with the full k-points, this state lies 19.4 meV per Ni below parallel spins. The list leaves out further states, from +93 up. In the list, the states at −0.9, 0 and +27 are metals.", "This order ends lower than in the list, after a relaxation that strains the crystal by up to 2.8% and shifts atoms by up to 0.13 Å.", "This order would keep the crystal's symmetry, but gains by a distortion that changes it, to which another order led.", "The electrons with a U may settle in several states, and this is the lowest that a search found in this cell. The orbitals with a U have less symmetry than the starting structure, and the atoms were free to follow."]}}